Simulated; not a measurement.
{"formula": "Yb3AuO6", "space_group": "P-1", "property": "effective masses", "method": {"name": "r²SCAN without spin–orbit coupling or phonons, as the bare bands' conductivity masses, averaged over each edge's carriers at 300 K", "program": "The DFT code and BoltzTraP2 26.3.1"}, "notes": ["A carrier's mass is the harmonic mean over directions.", "The distance to the next band is the least at one k-point, among the states within 0.1 eV of the edge.", "Spin–orbit coupling on its heavy atoms can change the masses markedly.", "The moments are held in their order, which a real crystal may have lost at 300 K. Another order, even of nearly the same energy, can halve or double a heavy mass.", "Values are capped at 50 mₑ. A heavier mass is only rough, and the interpolation's noise can make it far too light.", "The remaining notes are on the crystal's structure and ground state.", "r²SCAN binds trivalent Yb too weakly, by about 0.6 eV for each Yb atom beyond its usual error, and divalent YbCl₂ by 0.4, in our tests against measurement. It also puts Yb's filled 4f levels too high, which narrows the gap of a compound of divalent Yb or closes it.", "Beside the open 4f shell of trivalent Ce, Eu or Yb, the gap in r²SCAN usually opens at the 4f levels, and was 4 to 8 times too narrow in our tests on five oxides.", "With spin–orbit coupling a gap in r²SCAN is usually too narrow, so it needn't be nearer the real one than the gap without.", "r²SCAN can choose the wrong magnetic order, or give one to a crystal that really has none."], "caution": "Some of these results are doubtful; see the notes after them.", "values": {"electron_mass_mₑ": 40, "electron_masses_by_direction_mₑ": {"at 3° from a": 18, "at 21° from [1−1−1]": "over 50", "at 11° from [01−1]": "over 50"}, "electron_density_of_states_mass_mₑ": 27, "effective_density_of_conduction_states_at_300_K_per_cm3": 3.4e+21, "distance_to_the_next_conduction_band_of_its_spin_eV": 0.0, "hole_mass_mₑ": 6.1, "hole_masses_by_direction_mₑ": {"at 11° from [110]": 4.6, "at 26° from a": 5.0, "at 11° from the normal to the ab plane": 14}, "hole_density_of_states_mass_mₑ": 7.7, "effective_density_of_valence_states_at_300_K_per_cm3": 5.3e+20, "distance_to_the_next_valence_band_of_its_spin_eV": 0.0}, "structure": {"cell": {"a": 3.513, "b": 5.464, "c": 6.934, "alpha": 89.83, "beta": 77.19, "gamma": 88.88}, "sites": [["Yb", "1a", 0, 0, 0], ["Yb", "2i", 0.3868, 0.5305, 0.264], ["Au", "1b", 0, 0, 0.5], ["O", "2i", 0.1268, 0.2025, 0.7154], ["O", "2i", 0.1686, 0.6824, 0.6056], ["O", "2i", 0.4781, 0.2558, 0.03]], "relaxed_in": "r²SCAN", "starting_structure": "a guess, made by putting other elements into another crystal's structure, and relaxing or resizing it with learned potentials"}, "ground_state": {"method": "r²SCAN", "program": "dft", "energy_above_hull_meV_per_atom": 0, "magnetic_order": "antiferromagnetic", "kind_of_order_is_decided_in_this_method": false}, "notes_on_the_results": {"notes": ["Electrons: 17.6 mₑ at 3° from a, 67 at 21° from [1−1−1] and 290 at 11° from [01−1], with a harmonic mean of 39.9. Their density-of-states mass, with all bands and valleys, is 26.6 mₑ. At the edge's own wavevector, the next band of its spin lies 0.03 eV higher. Among the states within 0.1 eV of the edge, that vertical distance falls to zero.", "The gap of these bands, 0.51 eV, is well under HSE06's, 3.54, so their edges may be other states than the real ones, or have other shapes.", "The magnetic cell is twice as large as the crystal's primitive cell. That folds the bands, so the next band can be the same one, brought from another wavevector.", "The remaining notes are on the crystal's structure and ground state.", "The magnetic order is undecided, since the lowest states are too close to rank with confidence.", "The gap depends on the order: in r²SCAN and on the same k-points, another state, with a net moment of 3.0 μB per formula unit, has a gap that is 0.10 eV narrower."], "on_the_method": {"known_error": "We have no test on magnets or on bands as narrow as its electrons' and holes', whose masses depend strongly on the functional, and whose real carriers often hop as small polarons."}}, "run_times": {"this_property": ["r²SCAN single point with band energies, 9 runs (20 atoms, 176 k-points, spin-polarised): from 20 s (bands at 1 k-point) to 2.1 min (bands at 160 k-points) on 16 vCPUs, summing to 8.4 min.", "BoltzTraP2, band interpolation and Boltzmann transport (20 atoms, 14 bands, 407 irreducible k-points): 14 s on 4 vCPUs (Intel Xeon).", "Together these used 2.3 vCPU-hours."]}}